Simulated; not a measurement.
{"series": "Capture at the levels of v_Ti in rutile TiO₂", "what_changes": "the charge", "about": "These values are gathered from the members' own records, and the series may have further members that aren't given here. A pair of members is compared in the methods that have both. The methods disagree on it if two put it in opposite orders, each by more than any stated margin, and it's otherwise too close to tell if one is within that margin. Signs are counted likewise. A percentage is null where the mean size is within the margin. Agreement between methods doesn't show that they're right.", "quantities": [{"quantity": "the level above the valence band, in eV", "methods_and_checks": ["DFT, in supercells of 120 to 224 sites, with the screened hybrid HSE06, r²SCAN with 1/ε∞ of exact exchange (DD-r²SCAN), the middle-range hybrid HISS and plain r²SCAN. Each has its own band edges and its own curves, along the line between the two charges' minima. A small v is a vacancy. HSE06's levels passed their lab check, missing 55 measured ones, mostly in Si, Ge and GaN, by 0.13 eV on average (10% of the gap), while HISS's and r²SCAN's failed it. HSE06's differences within a host missed by 0.14 eV, nearly their own mean size, its only three in oxides were about 0.4 eV too shallow, and no gate oxide or silicon nitride was checked."], "members": [{"member": "(0/-1)", "note": "-1 is never the stable charge. Its own record has further notes.", "HSE06": 1.42, "DD-r²SCAN": 1.43, "HISS": 1.85, "r²SCAN": 0.65}, {"member": "(-3/-4)", "note": "-3 is never the stable charge. Its own record has further notes. It's outside the gap in r²SCAN.", "HSE06": 0.31, "DD-r²SCAN": 0.38, "HISS": 0.9}]}, {"quantity": "the mean of the two charges' relaxation energies, in eV", "methods_and_checks": ["DFT, in supercells of 120 to 224 sites, with the screened hybrid HSE06, r²SCAN with 1/ε∞ of exact exchange (DD-r²SCAN), the middle-range hybrid HISS and plain r²SCAN. Each has its own band edges and its own curves, along the line between the two charges' minima. A small v is a vacancy. These missed their lab check: 20 in HSE06, mostly in GaN, were too large by 0.17 eV on average (53% of their mean), as an offset and not a factor, though changes within a host were good to 28%."], "members": [{"member": "(0/-1)", "note": "-1 is never the stable charge. Its own record has further notes. HSE06's, DD-r²SCAN's and r²SCAN's rest on an extended curve.", "HSE06": 1.66, "DD-r²SCAN": 1.59, "HISS": 1.85, "r²SCAN": 1.3}, {"member": "(-3/-4)", "note": "-3 is never the stable charge. Its own record has further notes. HSE06's, DD-r²SCAN's, HISS's and r²SCAN's rest on an extended curve.", "HSE06": 1.49, "DD-r²SCAN": 1.46, "HISS": 1.75}]}, {"quantity": "the classical barrier to capturing an electron, in eV, where the level is in the gap and the curves give one under 2.5", "methods_and_checks": ["DFT, in supercells of 120 to 224 sites, with the screened hybrid HSE06, r²SCAN with 1/ε∞ of exact exchange (DD-r²SCAN), the middle-range hybrid HISS and plain r²SCAN. Each has its own band edges and its own curves, along the line between the two charges' minima. A small v is a vacancy. These missed their lab check: half of 16 in HSE06 were 0.12 to 2.3 eV where the measured activation energy is under 0.09, so a high one doesn't show that the real capture is slow."], "members": [{"member": "(0/-1)", "note": "-1 is never the stable charge. Its own record has further notes. HSE06's, DD-r²SCAN's and r²SCAN's rest on an extended curve.", "HSE06": 0.03, "DD-r²SCAN": 0.05, "HISS": 0.05, "r²SCAN": 0.01}, {"member": "(-3/-4)", "note": "-3 is never the stable charge. Its own record has further notes."}]}, {"quantity": "the classical barrier to capturing a hole, in eV, where the level is in the gap and the curves give one under 2.5", "methods_and_checks": ["DFT, in supercells of 120 to 224 sites, with the screened hybrid HSE06, r²SCAN with 1/ε∞ of exact exchange (DD-r²SCAN), the middle-range hybrid HISS and plain r²SCAN. Each has its own band edges and its own curves, along the line between the two charges' minima. A small v is a vacancy. These missed their lab check: half of 16 in HSE06 were 0.12 to 2.3 eV where the measured activation energy is under 0.09, so a high one doesn't show that the real capture is slow."], "members": [{"member": "(0/-1)", "note": "-1 is never the stable charge. Its own record has further notes. HSE06's, DD-r²SCAN's and r²SCAN's rest on an extended curve.", "HSE06": 0.01, "DD-r²SCAN": 0.0, "HISS": 0.0}, {"member": "(-3/-4)", "note": "-3 is never the stable charge. Its own record has further notes. HSE06's, DD-r²SCAN's and HISS's rest on an extended curve."}]}]}